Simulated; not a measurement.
{"formula": "Sc5Al3", "space_group": "I4/mmm", "property": "Bader charges", "method": {"name": "r²SCAN, with Bader's analysis of the density", "program": "our DFT code", "known_error": "In our tests on over 100 crystals, our DFT code's and VASP's mean charges of an element differed by 0.01 e in the median, and by about 0.3 e at most, in perchlorates, where our DFT code's match a calculation with all the electrons."}, "notes": ["Sites are numbered by element in the order of the structure's list, and are given only where an element's atoms differ by 0.05 e or more.", "A Bader charge is not an oxidation state: in a salt it's usually smaller, and in an alloy it also counts how the atoms share the space.", "Our own script averages the atoms' charges, and gives any maximum of the density on a bond between two like atoms of a non-metal or metalloid to those atoms.", "Electrons between the atoms, as in an electride, count as an atom's unless the density has a maximum there.", "The remaining notes are on the crystal's structure and ground state.", "r²SCAN can give a metal moments that are too large, or that the real one lacks, and can choose the wrong order."], "structure": {"cell": {"a": 4.592, "c": 15.693}, "sites": [["Sc", "2a", 0, 0, 0], ["Sc", "8g", 0, 0.5, 0.1332], ["Al", "2b", 0, 0, 0.5], ["Al", "4e", 0, 0, 0.2479]], "relaxed_in": "r²SCAN", "starting_structure": "a calculated one from the Alexandria database"}, "values": {"mean_charges_e": {"Sc": 1.07, "Al": -1.79}, "charges_of_unlike_sites_e": {"Sc1": 0.72, "Sc2": 1.16, "Al1": -2.23, "Al2": -1.56}, "mean_basin_volumes_Å3": {"Sc": 14.7, "Al": 30.7}}, "ground_state": {"method": "r²SCAN", "program": "our DFT code", "energy_above_hull_meV_per_atom": 41, "magnetic_order": "antiferromagnetic"}, "run_times": {"this_property": ["Our DFT code, r²SCAN single point with Bader charges (16 atoms, 256 k-points, spin-polarised): 22 s on 16 vCPUs (AMD EPYC)."]}}